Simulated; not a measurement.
{"title": "A matched pair for the selective deposition of Ru: RuO₄, with no inhibitor, on TiC(100) and on SiO₂", "precursor": "RuO₄ [ruthenium tetroxide]", "co-reactant": "H₂ [hydrogen]", "series": ["Selective deposition: RuO₄ [ruthenium tetroxide], with no inhibitor, on two surfaces. The first is each member in turn, and the second is amorphous SiO₂ with 4.1 OH per nm²", "Selective deposition: each precursor, with no inhibitor, on two surfaces. The first is bare TiC(100), and the second is amorphous SiO₂ with 4.1 OH per nm²"], "method": "Plane-wave PAW DFT, on periodic slabs. Learned potentials quenched any glass and proposed the poses and paths, and r²SCAN+rVV10 refined the lowest, so it gives the structures, bond lengths and charges. The other functionals' energies are single points on those structures, with hybrids only where the slab has a gap. A lower pose or path may exist, and only a few sorts of first reaction were searched.", "known_errors": "Such calculations failed our test of whether they predict a measured selectivity. A kinetic rule, which we fixed beforehand, turned their energies into a call of growth on one surface, on the other, or with no selectivity. It was right for 22 of 50 published cases (44%), where always saying “no selectivity” is right for 25. Of the 25 selective cases it got 6 and had 3 backwards, and it called 9 of the other 25 selective. Where all the functionals agreed it was right for 19 of 38. On 24 further cases it got 11, as does that same guess. This tests the slabs, the energies and that rule together, and says nothing of any one energy's accuracy. The simpler comparisons of rates that are given here weren't tested themselves, and neither they nor the methods' agreement should be read as a forecast of whether or where a film grows. Each surface is one small, ideal patch, which is taken to stay as it is. A rate is that of the most reactive site that was found, however scarce, so a face with few such sites can seem as reactive as one with many. Steps, grain boundaries, dirt, later reactions, the precursor's decomposition in the gas and the growth of nuclei are left out, so a ratio of first steps' rates isn't a film's selectivity. This method's transition states missed our check against measurements: r²SCAN+rVV10 put 18 of 19, mostly of small molecules on silicon and metals, lower against the gas than experiments do, and was off by 0.38 eV on average (76% of their mean size, or 3.7 decades in a rate at 250 °C), and rev-vdW-DF2 by 0.30 eV (59%). A second check judged r²SCAN+rVV10's mean errors by pass marks that we fixed beforehand. Its measurements are mostly of small molecules, and its desorptions mostly of weakly bound ones, near 200 K. The 55 free-energy barriers to desorption from metals were 22% off, mostly too high, which passes, but is no better than guessing one value for all (rev-vdW-DF2 was 30% off, mostly too low, and misses). Without Au and Ag r²SCAN+rVV10's error is 32%, which would miss. The 31 on bare oxides and graphite were 18% off, which passes (rev-vdW-DF2 was 29% off, and misses). The 20 prefactors of desorption were 1.5 decades off, mostly too high, which only just passes, but is no better than guessing one value for all. The 16 free-energy barriers to a first reaction on metals were 26% off, mostly too low, which misses (rev-vdW-DF2 was 26% off, mostly too low, and misses). The 14 free-energy barriers to a layer's decomposition on metals were 51% off, mostly too high, which misses, and is no better than guessing one value for all (rev-vdW-DF2 was 50% off, and misses). The worst was four times too high, in a perfect layer that left its fragments no free site, and 3 more layers gave no value. The 10 chances that a precursor reacts at a collision were 4.2 decades off, too high in 8, which misses, and is no better than guessing one value for all (rev-vdW-DF2 was 4.0 decades off, too high in 8, and misses). About half of those references are our estimates from the dose that saturates a face, whereas the calculation is for its best site. The 12 chances that H₂ or CH₄ reacts at a collision with a metal were 1.6 decades off, too high in 12, which passes (rev-vdW-DF2 was 1.0 decades off, too high in 10, and passes). The 43 full layers' densities were 27% off, which misses. On metals the outcome was right for 42 of 43 molecules that react on heating, and 18 of 27 that leave whole, which misses. Another 5 of its slowest cases hadn't ended. No rate was checked for a precursor of Mo, Ru or Hf, on a native oxide, or for any precursor on a layer. The SiO₂ slab isn't in its lowest form. The values here count from the slab as it was prepared, unless they say otherwise.", "definitions": "Energies are electronic ones, in eV, with no zero-point term. A binding energy, a top and a reaction energy count from the surface and the molecule apart, and are negative where they lie lower. A reaction's top is its highest saddle, or what stands in for one, and its products may lie higher still. Its barrier is that top above the whole molecule's bound state, as it's given. No barrier was searched between that state and the gas or a path's start, so the desorption barrier is taken as the binding's size. A reaction's values are those of the site where its path was followed, and its product may lie lower at another. A table of the fastest reaction's rates takes each method's own fastest at each temperature. A star marks what is bound to the surface, and ·H a molecule or ligand that has taken up a hydrogen.", "rates": {"about": "Rates are by transition-state theory, from each named method's energies on r²SCAN+rVV10's structures, with a value for each temperature. The spread is the range of the methods' logarithms. rev-vdW-DF2 and optB88-vdW are close kin, so their agreement shows little. Gases are ideal, with their translation, rigid rotation, symmetry number and spin. Calculated vibrations are r²SCAN+rVV10's harmonic ones, of the whole molecule and of the surface's light atoms that it engages. A small imaginary one counts as real, and any under 50 cm⁻¹ is raised to that. Estimated vibrations come from a rule of ours, which turns a gas's rigid motions into soft vibrations and is fitted to calculated ones, so their prefactors are only typical ones. On 919 calculated states, most of them outside that fit, it misses the free energy's thermal part by 12% on average (about 13-fold in a rate at 280 °C), and by far more with bulky ligands, so it's shifted to match a like calculated state where there is one. Every site is taken to cover 0.2 nm², to match the calculated one, to ignore its neighbours and to trap each molecule that strikes it while it's empty. Desorption follows from that by detailed balance. “At once” marks a constant over kT/h, about 10¹³ s⁻¹, where this theory fails and no spread is given. A reaction's rate is how fast an unreacted site is converted for good, if that were its only reaction. A product can fall back until its by-product leaves, or until a further step uses it up, which is assumed to take a second. Only the time that a site spends unreacted is counted, unless a reaction's note says otherwise, so a rate can exceed that step's. The rate includes the wait for a molecule, so it can't exceed the collisions, and methods that all reach that limit may still differ on the barrier. Tunnelling, other conformers and a weakly bound molecule's free gliding are left out, so the spread isn't the whole error. These are single steps on an ideal face, and not rates of growth.", "celsius": [150, 250, 350], "pressures_Pa": {"precursor": 10, "co-reactant": 100}}, "surfaces": {"TiC(100)": {"is": "bare TiC(100)", "work_function_eV": {"r²SCAN+rVV10": 4.5}}, "SiO₂": {"is": "amorphous SiO₂ with 4.1 OH per nm²", "note": "This is one patch of 1.5 nm² of one glass, whose sites differ from each other and from other patches'. It has strained small rings, and hollows about 5 Å deep.", "slab's_band_edges_from_the_vacuum_eV": {"r²SCAN+rVV10": {"highest_filled": -8.15, "lowest_empty": -1.93}, "HSE06-D3(BJ)": {"highest_filled": -9.09, "lowest_empty": -1.75}}}}, "precursor_on_the_clean_surfaces": {"TiC(100)": {"cell": "1.21 nm², 104 atoms before the gas, 3×3 k-points and 540 eV", "doubts": ["Some of these results are doubtful; see the notes after them."], "whole_molecule": {"held_by": "1 bond between its Ru and the face's C and 4 bonds between its O and the face's Ti", "shortest_distances_Å": {"its Ru to the face's C": 1.81, "its O to the face's Ti": 1.85}, "its_most_stretched_bond": "Ru–O, by 13%", "bader_charge_of_the_bound_molecule_e": -2.0, "binding_energy_eV": {"r²SCAN+rVV10": -4.41, "rev-vdW-DF2": -3.92, "optB88-vdW": -4.13, "spread": "0.49 eV (11%)"}, "vibrations": "calculated", "desorption": {"log10_prefactor_per_second_at_250_C": 18.5, "log10_rate_constant_per_second": {"r²SCAN+rVV10": [-33.1, -23.2, -16.5], "rev-vdW-DF2": [-27.3, -18.5, -12.6], "optB88-vdW": [-29.8, -20.5, -14.3], "spread": [5.8, 4.7, 3.9]}}}, "fastest_reaction_by_r²SCAN+rVV10_at_250_C": {"equation": "RuO₄ → RuO₃* + O*", "sort": "scission of its Ru–O bond", "lengths_at_its_top_Å": {"Ru–O, parting": 2.07}, "bader_charge_of_the_gas's_atoms_at_its_end_e": -2.36, "barrier_eV": {"r²SCAN+rVV10": 1.1, "rev-vdW-DF2": 1.07, "optB88-vdW": 1.09, "spread": "0.03 eV (3%)"}, "top_eV": {"r²SCAN+rVV10": -3.31, "rev-vdW-DF2": -2.85, "optB88-vdW": -3.04, "spread": "0.46 eV (14%)"}, "reaction_energy_eV": {"r²SCAN+rVV10": -5.13, "rev-vdW-DF2": -4.61, "optB88-vdW": -4.73, "spread": "0.52 eV (10%)"}, "vibrations": "calculated and estimated", "log10_prefactor_per_second_at_250_C": 13.3}, "log10_rate_of_the_fastest_reaction_per_site_per_second": {"r²SCAN+rVV10": [0.4, 2.8, 4.0], "rev-vdW-DF2": [0.7, 3.1, 4.1], "optB88-vdW": [0.5, 2.9, 4.1], "spread": [0.3, 0.3, 0.1]}, "other_reactions": [{"equation": "RuO₄ → RuO₂* + O* + O*", "doubts": ["Some of these results are doubtful; see the notes after them."], "r²SCAN+rVV10": {"top_eV": -3.34, "reaction_energy_eV": -5.79}, "notes_on_the_results": {"doubts": ["Its path passes through a minimum at -5.10 eV in r²SCAN+rVV10, and its rate includes the wait there, with another state's vibrations standing in for that minimum's.", "Its reaction energy is that of a lower form of the product, to which no way was calculated."]}}], "notes_on_the_results": {"doubts": ["The single point of the bound molecule has a force of 0.15 eV/Å, where the run that made its structure had 0.02. That run had no spin, and the single point has moments."]}}, "SiO₂": {"cell": "1.45 nm², 101 atoms before the gas, 1×1 k-points and 540 eV", "whole_molecule": {"held_by": "no bond or hydrogen bond, going by distances", "shortest_distances_Å": {"its Ru to the face's O": 3.24}, "bader_charge_of_the_bound_molecule_e": -0.02, "binding_energy_eV": {"r²SCAN+rVV10": -0.64, "rev-vdW-DF2": -0.49, "optB88-vdW": -0.7, "HSE06-D3(BJ)": -0.7, "ωB97M-V": -0.62, "spread": "0.21 eV (33%)"}, "vibrations": "calculated", "desorption": {"log10_prefactor_per_second_at_250_C": 15.2, "log10_rate_constant_per_second": {"r²SCAN+rVV10": [8.9, 10.1, 10.9], "rev-vdW-DF2": [10.6, 11.5, 12.1], "optB88-vdW": [8.2, 9.5, 10.4], "HSE06-D3(BJ)": [8.2, 9.6, 10.5], "ωB97M-V": [9.1, 10.3, 11.1], "spread": [2.4, 2.0, 1.7]}}}, "fastest_reaction_by_r²SCAN+rVV10_at_250_C": {"equation": "O–H* + RuO₄ → O–RuO₃(OH)*", "doubts": ["Some of these results are doubtful; see the notes after them."], "sort": "addition of the face's O–H to its oxo ligand", "lengths_at_its_top_Å": {"O–H, parting": 1.39, "H–O, forming": 1.07, "Ru–O, forming": 2.22}, "bader_charge_of_the_gas's_atoms_at_its_end_e": -0.1, "barrier_eV": {"r²SCAN+rVV10": 1.28, "rev-vdW-DF2": 1.2, "optB88-vdW": 1.24, "HSE06-D3(BJ)": 1.5, "ωB97M-V": 1.59, "spread": "0.39 eV (30%)"}, "top_eV": {"r²SCAN+rVV10": 0.64, "rev-vdW-DF2": 0.71, "optB88-vdW": 0.53, "HSE06-D3(BJ)": 0.81, "ωB97M-V": 0.97, "spread": "0.44 eV (69%)"}, "reaction_energy_eV": {"r²SCAN+rVV10": 0.51, "rev-vdW-DF2": 0.62, "optB88-vdW": 0.41, "HSE06-D3(BJ)": 0.64, "ωB97M-V": 0.67, "spread": "0.26 eV (51%)"}, "vibrations": "calculated", "log10_prefactor_per_second_at_250_C": 11.0, "notes_on_the_results": {"doubts": ["By r²SCAN+rVV10 at 250 °C its product mostly falls back, so its rate rests on the assumed further step, and would be higher if that is quicker."]}}, "log10_rate_of_the_fastest_reaction_per_site_per_second": {"r²SCAN+rVV10": [-19.1, -17.8, -16.9], "rev-vdW-DF2": [-20.4, -18.8, -17.7], "optB88-vdW": [-17.9, -16.8, -16.0], "HSE06-D3(BJ)": [-20.7, -19.1, -17.9], "ωB97M-V": [-21.1, -19.4, -18.2], "spread": [3.2, 2.6]}}}, "co_reactant_on_the_clean_surface": {"TiC(100)": {"cell": "1.21 nm², 104 atoms before the gas, 3×3 k-points and 510 eV", "whole_molecule": {"held_by": "no bond or hydrogen bond, going by distances", "shortest_distances_Å": {"its H to the face's Ti": 2.24}, "bader_charge_of_the_bound_molecule_e": -0.02, "binding_energy_eV": {"r²SCAN+rVV10": -0.16, "rev-vdW-DF2": -0.13, "optB88-vdW": -0.13, "spread": "0.03 eV (19%)"}, "vibrations": "calculated", "desorption": {"log10_rate_constant_per_second": {"r²SCAN+rVV10": ["at once", "at once", "at once"], "rev-vdW-DF2": ["at once", "at once", "at once"], "optB88-vdW": ["at once", "at once", "at once"]}}}, "fastest_reaction_by_r²SCAN+rVV10_at_250_C": {"equation": "H₂ → H* + H*", "doubts": ["Some of these results are doubtful; see the notes after them."], "sort": "scission of its H–H bond", "lengths_at_its_top_Å": {"H–H, parting": 1.22}, "bader_charge_of_the_gas's_atoms_at_its_end_e": -0.03, "reaction_energy_eV": {"r²SCAN+rVV10": -1.02, "rev-vdW-DF2": -0.8, "optB88-vdW": -0.74, "spread": "0.28 eV (27%)"}, "vibrations": "calculated", "log10_prefactor_per_second_at_250_C": 11.7, "notes_on_the_results": {"doubts": ["Its reaction energy is that of a lower form of the product, to which no way was calculated."]}}}}, "comparison": {"about": "These are calculated steps on ideal slabs, and no forecast of whether or where a film grows, even where the methods agree. A rule that we built on such steps called 22 of 50 published cases of selective deposition rightly (44%), where always saying “no selectivity” gets 25. What follows comes from the same states as the rates above. The precursor's uptake is how often an empty site gains it for at least a second. Where the bound molecule stays that long, every collision is assumed to count, less any that a calculated saddle before that state turns back. Otherwise it's the collisions times the chance of its likeliest reaction that leaves its central atom there. It has a range where a product can fall back or carry that atom off, or where the whole molecule, if it ignored its neighbours, would fill most sites but leaves within a second, as the further step that uses that state up takes a second or no time. Where r²SCAN+rVV10 has a by-product leave within that second, its calculated exit is the further step, and gives no range.", "log10_of_the_precursor's_uptake_on_TiC(100)_over_that_on_SiO₂": {"r²SCAN+rVV10": ["11.3 to 23.4", "10.0 to 22.0", "9.1 to 21.1"], "rev-vdW-DF2": ["12.2 to 24.7", "10.7 to 23.1", "9.6 to 21.9"], "optB88-vdW": ["10.1 to 22.2", "9.0 to 21.1", "8.2 to 20.3"], "spread": [2.5, 2.0, 1.6]}, "at_250_C": "By r²SCAN+rVV10, on TiC(100) the precursor binds by 4.4 eV and stays, and is assumed to be taken up at every collision, which is an upper limit, as any barrier on its way in is left out. On SiO₂ the precursor is taken up by reacting (O–H* + RuO₄ → O–RuO₃(OH)*), at under 10^-10 s⁻¹, or at about 10^-6 s⁻¹ if that product, which can fall back, is used up at once. Its calculated uptake is at least tenfold faster on TiC(100) by all 3 methods."}, "run_times": {"about": "Measured hours of all the calculations that this pair draws on, most of which other records share. A card is a GPU.", "programs": ["dft", "dft", "PET-MAD-S 1.6.0", "simple-dftd3 1.7"], "r²SCAN+rVV10": {"core_hours": 1015.97}, "rev-vdW-DF2": {"core_hours": 65.91}, "optB88-vdW": {"core_hours": 76.61}, "HSE06-D3(BJ)": {"core_hours": 0.04, "card_hours": 0.03}, "ωB97M-V": {"core_hours": 0.08, "card_hours": 0.05}, "searches, and other runs": {"core_hours": 79.24, "card_hours": 0.03}}}